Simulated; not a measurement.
{"material": "amorphous B₄₅N₄₅H₁₀ at 3.070 g/cm³", "nominal_atomic_percent": {"B": 45.0, "H": 10.0, "N": 45.0}, "how_its_cells_were_made": "Learned potentials (NEPs) cooled 6 melts of about 107 atoms (starting temperature 4000 K) at 560 K/ps, at the stated density. Of several coolings of each, the amorphous one of lowest energy was annealed by the learned potential PET-MAD. The amorphous ones were 3 from NEP89. VASP, in r²SCAN+rVV10 without spin, then relaxed each glass's atoms at 0 K. Springs hindered gas molecules from forming while it was hot. The density is an input. So fast a quench leaves far more dangling bonds than a real film has, and the composition may really crystallise or unmix.", "cell": "Number 3 of 3. One cell's values scatter about the glass's.", "atoms_in_the_cell": {"B": 48, "H": 11, "N": 49}, "structure": {"method": "A learned potential's quench, last relaxed in r²SCAN+rVV10 by our DFT code.", "cubic_cell_side_angstrom": 8.697, "positions_angstrom": {"B": [[8.39, 0.26, 8.44], [8.36, 6.47, 2.52], [4.32, 2.04, 7.52], [0.58, 1.83, 1.65], [2.0, 0.48, 0.32], [6.3, 2.42, 4.43], [6.56, 4.45, 5.89], [1.19, 2.7, 6.01], [0.13, 5.09, 4.89], [6.8, 7.27, 0.48], [1.79, 6.16, 2.7], [2.35, 3.58, 3.79], [7.39, 4.78, 0.93], [1.54, 6.16, 6.66], [3.06, 7.56, 5.77], [6.92, 2.57, 2.13], [1.39, 0.24, 6.56], [0.44, 6.58, 0.2], [3.21, 2.13, 2.11], [6.85, 4.66, 3.38], [0.04, 2.8, 3.93], [6.51, 7.67, 4.71], [5.29, 0.9, 0.95], [2.19, 1.01, 4.33], [3.01, 4.11, 7.15], [8.63, 4.39, 7.43], [1.09, 8.42, 1.96], [6.17, 5.1, 7.77], [5.12, 5.77, 1.26], [4.95, 6.74, 6.23], [4.8, 4.1, 3.07], [7.49, 0.22, 2.35], [6.05, 6.91, 3.01], [3.03, 8.41, 1.73], [5.15, 0.77, 3.08], [6.12, 0.32, 7.39], [7.05, 2.65, 8.13], [3.12, 6.82, 8.46], [4.39, 2.98, 5.27], [4.71, 0.49, 5.5], [8.2, 0.51, 3.88], [3.19, 4.56, 1.21], [4.33, 8.34, 7.98], [1.75, 2.94, 8.5], [0.67, 7.57, 4.58], [5.19, 3.34, 0.66], [3.47, 5.22, 5.14], [3.99, 7.57, 3.92]], "H": [[7.91, 1.79, 5.62], [1.3, 4.21, 2.13], [0.71, 4.58, 0.65], [5.02, 4.17, 8.46], [6.58, 6.5, 4.34], [8.2, 6.2, 6.56], [2.3, 7.83, 3.37], [7.93, 8.48, 5.89], [5.99, 2.56, 6.37], [1.91, 5.39, 8.37], [8.55, 4.37, 2.45]], "N": [[1.08, 0.4, 7.92], [4.68, 0.82, 6.96], [2.13, 4.67, 2.47], [3.41, 0.01, 4.86], [6.31, 1.16, 2.08], [3.71, 2.97, 6.63], [3.82, 5.89, 0.78], [1.92, 1.98, 0.94], [1.04, 0.09, 3.6], [1.73, 6.38, 8.12], [5.84, 3.19, 5.59], [5.76, 8.01, 5.91], [5.68, 8.33, 0.04], [3.93, 6.53, 4.97], [8.62, 0.57, 1.34], [3.86, 7.22, 7.15], [5.44, 5.53, 2.72], [1.02, 3.64, 4.72], [4.03, 0.85, 2.03], [5.33, 8.03, 3.49], [8.52, 2.68, 2.51], [1.56, 1.35, 5.68], [1.55, 7.53, 5.89], [0.84, 6.88, 1.69], [6.18, 3.33, 3.23], [2.61, 5.12, 6.26], [0.82, 3.13, 7.33], [0.62, 6.25, 3.88], [7.17, 7.38, 2.15], [3.83, 4.04, 4.33], [5.11, 1.52, 4.44], [0.23, 5.49, 6.38], [2.97, 7.26, 2.82], [4.15, 3.52, 1.82], [8.02, 7.49, 8.4], [7.3, 1.24, 7.69], [2.62, 4.02, 8.59], [2.5, 2.19, 3.41], [7.83, 5.07, 2.32], [5.72, 5.55, 6.55], [8.66, 5.03, 0.15], [7.93, 8.12, 4.93], [4.92, 2.08, 0.07], [3.19, 8.29, 0.26], [6.33, 5.78, 0.39], [7.15, 3.98, 7.31], [7.4, 4.8, 4.71], [6.8, 3.31, 0.83], [7.79, 1.89, 4.61]]}}, "density": {"method": "It's an input.", "g_per_cm3": 3.07}, "pressure": {"method": "The static pressure at that density, in r²SCAN+rVV10 by our DFT code.", "known_error": "It was within 1.5 GPa of VASP's in 19 films. It depends on the quench, and isn't a prediction of a deposited film's stress.", "caution": "Some of these results are doubtful; see the notes after them.", "gpa": 13.3, "notes_on_the_results": {"caution": ["At this density the quenched network is strongly compressed, so the values below aren't those of a film that is free of stress."]}}, "thermal_conductivity": {"method": "Calculated by the harmonic theory of Allen and Feldman, in r²SCAN+rVV10 without spin, by our plane-wave PAW DFT code. That relaxed the cell's atoms again at its volume, to 0.003 eV/Å, and found its force constants by perturbation theory, at 500 eV and the k-point (¼, ¼, ¼). They were interpolated to 4×4×4 wavevectors, with the long-ranged forces of the Born charges. A mode's diffusivity sums its couplings to the others by the heat flux, and we gave that sum's delta function a Gaussian's standard deviation of 2.6 meV, which is four spacings of the lower half of the modes. The modes have Bose–Einstein statistics, and the structure is frozen at every temperature. Anharmonicity, the long free paths of sound waves, any electrons' heat and a film's interfaces are left out.", "known_error": "It failed its check, and can read far too low. For 17 films of silicon nitride, silicon and carbon at room temperature, it gave a median 0.7 of the measured value, and 0.4 to 1.0 for eight in ten. It told them apart no better than one constant does. Hydrogenated silicon came out at a third of the measured value, and a bulk diamond-like carbon at under a tenth. Three carbon films read 0.8 to 1.5 at room temperature, and 0.4 to 0.9 at 100 K.", "cautions": ["Some of these results are doubtful; see the notes after them."], "at_300_k_w_per_m_k": 2.18, "along_x_y_and_z_at_300_k_w_per_m_k": [2.06, 2.27, 2.21], "by_temperature_w_per_m_k": {"100 K": 0.487, "150 K": 0.932, "200 K": 1.39, "250 K": 1.81, "300 K": 2.18, "400 K": 2.73, "500 K": 3.11, "600 K": 3.36}, "notes_on_the_results": {"cautions": ["In this cell, halving or doubling the Gaussian changes the value at 300 K by 14%.", "In this cell, halving or doubling the Gaussian changes the value at 100 K by 45%."]}}, "dielectric_response": {"method": "Perturbation theory in r²SCAN+rVV10 by our DFT code, on a shifted 2×2×2 mesh, with the ions' part from the harmonic modes at Γ. One soft mode can dominate that part in a cell.", "known_error": "These weren't checked against measurements, and defect levels in a quenched cell's gap can inflate them. In 16 cells the electronic constant was a median 7% above that of a method in VASP, and the static one 11%.", "electronic_dielectric_constant": 4.75, "static_dielectric_constant": 8.61, "mean_born_charges_e": {"B": 2.06, "H": 0.3, "N": -2.08}}, "notes_on_the_results": {"remarks": ["3 of the 6 melts ended with crystallites or stacked layers, and are left out."]}, "run_times": ["r²SCAN+rVV10 relaxation, perturbation theory with a field and Allen–Feldman sums in our DFT code (108 atoms): 357 s on 16 vCPUs (AMD EPYC)."]}